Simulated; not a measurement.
{"formula": "YPdSb", "space_group": "F-43m", "property": "point defect", "of": {"defect": "interstitial H"}, "method": {"name": "HSE06 supercell at one k-point, with the atoms held where r²SCAN left them after a search in PBEsol, and corrected for its size", "program": "VASP 6.6.1, with our DFT code for the band gap and the permittivities, and pydefect 0.10.1 for the correction", "known_error": "Hydrogen's levels were 0.09 eV from measured ones on average in eight semiconductors."}, "notes": ["Charges from +1 to −1 were calculated, in a supercell of 48 atoms whose images lie 11.4 Å apart. There, at one mean-value k-point, away from Γ, VASP relaxed eleven defect structures with PBEsol, and then, with r²SCAN, the best at each charge that the defect held. A relaxation stops, often at its first step in the second functional, once it is predicted to gain under 4 meV more in the first or 8 meV in the second, and that gain is counted. One that runs out of steps may have up to 50 meV left. The size correction (after Kumagai and Oba) uses a static permittivity of 18.0.", "This method can miss carriers that trap themselves on low-spin Co in its oxides, so it may miss one on Pd here, and a shallow level may in truth be deep.", "Only its likeliest places were calculated, so a lower one may have been missed. Only the nearest neighbours are listed, so longer bonds may be left out.", "A shallow level's depth isn't the hybrid's own, since the model takes its mass and permittivity from the study in r²SCAN."], "caution": "The crystal's structure or ground state is in some doubt; see the notes after the results.", "values": {"host_band_gap_eV": 0.43, "stable_charges": [0, -1], "transition_levels": [{"charges": "0/-1", "above_valence_band_eV": 0.01, "below_conduction_band_eV": 0.42, "kind": "shallow acceptor"}]}, "structure": {"cell": {"a": 6.575}, "sites": [["Y", "4a", 0, 0, 0], ["Pd", "4c", 0.25, 0.25, 0.25], ["Sb", "4b", 0.5, 0.5, 0.5]], "relaxed_in": "r²SCAN", "starting_structure": "a calculated one from the Materials Project"}, "ground_state": {"method": "r²SCAN", "program": "our DFT code", "energy_above_hull_meV_per_atom": 0, "magnetic_order": "none"}, "notes_on_the_results": {"notes": ["VASP then ran HSE06 on three of the defect's structures and on the perfect cell, with the atoms held. Those are the states that were stable in r²SCAN or might become so, and the hybrid hasn't tested any other charge. The valence-band top is the perfect cell's highest level, moved by r²SCAN's step from its k-point to the true top, and the gap of 0.4 eV is HSE06's by our DFT code. These values leave out spin–orbit coupling, which narrows the ground state's gap by 0.08 eV.", "As the Fermi level rises through the gap, the defect's charge goes from 0 to −1. (0/−1) is shallow: no deeper state of its hole was found, and a hydrogen-like model with a calculated band mass of 0.33 free-electron masses binds it by roughly 0.014 eV. No positive state was found to be stable in the gap (though the crossing (+1/−1) lies only 0.01 eV inside the valence band).", "Counting from the valence-band top, the study from r²SCAN's energies, in the same gap, has (0/−1) shallow, about 0.014 eV from the valence-band top by a hydrogen-like model.", "At a charge of −1, it has 4 Y at 2.62 to 2.69 Å and 4 Sb at 2.91 to 2.95 Å.", "In HSE06 some of the charge is in a band at a charge of 0, so that state is left out.", "These further numbers aren't settled. A state at a charge of 0 isn't counted, since some of the charge is in a band. If it is counted, then by HSE06's own states, at +1, 0 and −1, (0/−1) lies 0.34 eV inside the valence band. The energy of so spread an electron depends on the cell. At its one k-point, the perfect crystal's lowest empty level lies 0.14 eV above the conduction-band bottom, and the electron gains up to 0.12 eV by exchange with itself.", "The remaining notes are on the crystal's structure and ground state.", "Without spin–orbit coupling, a narrow gap in r²SCAN of a compound of Sb, Te, Hg or Tl can be too wide as well as too narrow."]}, "run_times": {"this_property": ["Our DFT code, r²SCAN single point (3 atoms, 5×5×5 k-mesh): 2 s on 4 vCPUs (AMD EPYC 9R45).", "Our DFT code, HSE06 single point with band energies (3 atoms, 6×6×6 k-mesh, bands at 1 k-point): 12 s on 16 vCPUs (AMD EPYC).", "Our DFT code, r²SCAN single point with band energies (3 atoms, 7×7×7 k-mesh, bands at 4 k-points): 3 s on 4 vCPUs (AMD EPYC).", "Our DFT code, r²SCAN DFPT Γ-point phonons, permittivity and Born charges with their ground state (3 atoms, 7×7×7 k-mesh, further k-points of its own for the field's response): 26 s on 4 vCPUs (AMD EPYC).", "pydefect, finite-size charge corrections, 13 runs: 2 to 4 s each on 4 vCPUs, summing to 34 s.", "Its runs, timed or not, include those on the perfect crystal, and the semilocal search for the defect's structures."]}}